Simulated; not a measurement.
{"formula": "PdPt2Ga2", "space_group": "R-3m", "property": "Bader charges", "method": {"name": "r²SCAN, with Bader's analysis of the density", "program": "our DFT code", "known_error": "In our tests on over 100 crystals, our DFT code's and VASP's mean charges of an element differed by 0.01 e in the median, and by about 0.3 e at most, in perchlorates, where our DFT code's match a calculation with all the electrons."}, "notes": ["A Bader charge is not an oxidation state: in a salt it's usually smaller, and in an alloy it also counts how the atoms share the space.", "Our own script averages the atoms' charges, and gives any maximum of the density on a bond between two like atoms of a non-metal or metalloid to those atoms.", "Electrons between the atoms, as in an electride, count as an atom's unless the density has a maximum there.", "The values leave out spin–orbit coupling."], "structure": {"cell": {"a": 4.222, "c": 14.505}, "sites": [["Pd", "3a", 0, 0, 0], ["Pt", "6c", 0, 0, 0.2188], ["Ga", "6c", 0, 0, 0.4013]], "relaxed_in": "r²SCAN", "starting_structure": "a calculated one from the Alexandria database"}, "values": {"mean_charges_e": {"Pd": -0.21, "Pt": -0.71, "Ga": 0.81}, "mean_basin_volumes_Å3": {"Pd": 15.3, "Pt": 18.8, "Ga": 10.8}}, "ground_state": {"method": "r²SCAN", "program": "our DFT code", "energy_above_hull_meV_per_atom": 58, "magnetic_order": "none"}, "run_times": {"this_property": ["Our DFT code, r²SCAN single point with Bader charges (5 atoms, 1,372 k-points): 22 s on 4 vCPUs (Intel Xeon)."]}}